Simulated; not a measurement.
{"formula": "K2AgZnBr5", "space_group": "Cmc2_1", "property": "refractive index and optical absorption", "method": {"name": "r²SCAN+rVV10 by independent particles, moved to HSE06's gap, without excitons, local fields, phonons or spin–orbit coupling", "program": "dft", "known_error": "In our tests on 54 crystals with direct gaps over 1.2 eV, it missed the refractive index measured below the gap by 3% on average, while Abbe numbers were about a quarter too high, and absorption near the edge was often only half the measured."}, "notes": ["The onsets share the error of HSE06's gap. In our tests on 80 compounds of Cu or Ag, HSE06 missed the measured gap by 0.35 eV on average, and was usually too narrow.", "The remaining notes are on the crystal's structure and ground state.", "r²SCAN+rVV10 puts Cu's and Ag's filled d levels too high, so such a compound's gap is typically 1 to 2 eV too narrow, and can close."], "structure": {"cell": {"a": 4.133, "b": 19.179, "c": 13.191}, "sites": [["K", "4a", 0, 0.1272, 0], ["K", "4a", 0, 0.1297, 0.3685], ["Ag", "4a", 0, 0.2257, 0.7145], ["Zn", "4a", 0, 0.4329, 0.1133], ["Br", "4a", 0, 0.0433, 0.7103], ["Br", "4a", 0, 0.2992, 0.3479], ["Br", "4a", 0, 0.3124, 0.0596], ["Br", "4a", 0, 0.3644, 0.6847], ["Br", "4a", 0, 0.4951, 0.9559]], "relaxed_in": "r²SCAN+rVV10", "starting_structure": "a calculated one from the Alexandria database"}, "values": {"refractive_index_at_long_wavelengths": 1.82, "electronic_permittivity": 3.32, "refractive_index_at_589_nm": 1.86, "refractive_index_at_589_nm_by_polarisation": {"along a": 1.87, "along b": 1.85, "along c": 1.86}, "birefringence_at_long_wavelengths": 0.015, "birefringence_at_589_nm": 0.016, "abbe_number": 30, "onset_of_direct_absorption_at_1_per_μm_eV": 3.93, "onset_above_band_gap_eV": 0.54, "onset_of_direct_absorption_at_10_per_μm_eV": 5.31, "direct_absorption_at_589_nm_per_μm": 0, "efficiency_of_an_ideal_solar_cell_0.5_μm_thick_by_direct_absorption_percent": 0.3}, "ground_state": {"method": "r²SCAN+rVV10", "program": "dft", "energy_above_hull_meV_per_atom": 24, "magnetic_order": "none"}, "notes_on_the_results": {"notes": ["Every transition is moved up by 0.88 eV, which makes the least direct gap 3.39 eV, as in HSE06. That is also its band gap.", "The transition across r²SCAN+rVV10's least direct gap, at Γ, is forbidden or nearly so: its Kane energy 2|p|²/m is under 0.01 eV. The first transition at that point whose mean Kane energy is 1 eV or more lies 1.50 eV higher.", "Direct absorption that is under 1 per μm, but can still matter in a thick piece, begins at the least direct gap of 3.39 eV.", "Some polarisation reaches 1 per μm at 3.79 eV, and at 4.24 eV all of them do, a spread of 0.45 eV. By axis, it is first reached at 4.24 eV along a, 3.79 eV along b and 4.20 eV along c.", "Up to 10 eV, the mean ε₂, smoothed by 0.1 eV, has a peak of 4.8 at 8.4 eV."]}, "run_times": {"this_property": ["HSE06 single point with band energies (18 atoms, 20 k-points, bands at 4 k-points): 51 s on 16 vCPUs (Intel Xeon).", "r²SCAN+rVV10 single point with independent-particle optics (18 atoms, 40 k-points, 20-point k-mesh for the optics, 176 bands, k·p interpolation between the k-points): 3.4 min on 4 vCPUs (Intel Xeon).", "r²SCAN+rVV10 single point with independent-particle optics (18 atoms, 40 k-points, 1 k-point for the optics, 39 empty bands): 1.7 min on 4 vCPUs (Intel Xeon).", "Together these used 34 vCPU-minutes."]}}